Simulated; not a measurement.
{"formula": "Cs2FeO4", "space_group": "Pnma", "property": "relaxed structure and formation energy", "method": {"name": "r²SCAN+U (U = 2.5 eV on Fe)", "program": "dft", "known_error": "On oxides and halides with a U in our tests, it missed measured formation enthalpies by 0.03 eV per atom and volumes by 1% on average. Its competing phases and elements may have used one too. Put on one zero, their energies agreed within 0.13 meV per atom in nine of ten, but about one magnetic run in fifty ended in another state."}, "notes": ["A learned potential took the relaxation's first steps, and DFT finished it. No distortion of lower symmetry was looked for, except any that an order of spins or orbitals brings, so the crystal may be unstable against one.", "The hull is built from a list of measured and predicted phases of these elements, in the same method. Most of those were relaxed by a learned potential and then loosely by DFT, which in a few left the potential's cell as it was.", "The energies of the metals with a U, and of O₂, F₂ and Cl₂, each have a shift that is fitted to measured formation enthalpies.", "A label such as Cs1 counts that element's sites, in the structure's order.", "The formation energy is relative to bcc Cs, Fe's fitted energy and O₂'s fitted energy.", "In our tests on oxides, the gap in r²SCAN with a U missed measured ones by 0.5 eV on average, and was about as often too wide as too narrow.", "r²SCAN+U can choose the wrong magnetic order, or give one to a crystal that really has none."], "caution": "Some of these results are doubtful; see the notes after them.", "values": {"formation_energy_eV_per_atom": -1.424, "energy_above_hull_meV_per_atom": 45, "band_gap_eV": 2.11, "gap_is_direct": false, "least_direct_gap_eV": 2.15, "density_g_per_cm3": 4.36, "volume_Å3_per_atom": 20.99, "magnetic_order": "ferromagnetic", "kind_of_order_is_decided_in_this_method": false, "net_moment_μB_per_formula_unit": 2.0, "dimensions_of_bonding": 3, "is_polar": false, "nearest_neighbours_Å": {"Fe–O": 1.64, "Cs–O": 3.02}, "neighbours": {"Cs1": "9 O at 3.02 to 3.35 Å", "Cs2": "11 O at 3.17 to 3.70 Å and 4 Fe (1 at 3.62, 1 at 3.69 and 2 at 3.76 Å)", "Fe": "4 O (3 at 1.64 and 1 at 1.65 Å) [FeO₄ tetrahedron]", "O1": "1 Fe at 1.65 Å and 5 Cs at 3.02 to 3.54 Å", "O2": "1 Fe at 1.64 Å and 5 Cs (2 at 3.18, 2 at 3.35 and 1 at 3.70 Å)", "O3": "1 Fe at 1.64 Å and 5 Cs at 3.06 to 3.42 Å"}, "lowest_mixture_of_other_formulas": [{"formula": "CsFeO2", "space_group": "Pbca", "share_of_atoms": 0.571, "formation_energy_eV_per_atom": -1.78, "structure_is_from": "the Materials Project"}, {"formula": "CsO2", "space_group": "C2/c", "share_of_atoms": 0.429, "formation_energy_eV_per_atom": -1.056, "structure_is_from": "our own calculations"}], "energy_above_that_mixture_meV_per_atom": 45}, "structure": {"cell": {"a": 8.429, "b": 6.274, "c": 11.113}, "sites": [["Cs", "4c", 0.0152, 0.25, 0.1939], ["Cs", "4c", 0.3338, 0.25, 0.9087], ["Fe", "4c", 0.2625, 0.25, 0.5811], ["O", "4c", 0.2038, 0.25, 0.4397], ["O", "4c", 0.4564, 0.25, 0.5891], ["O", "8d", 0.1916, 0.036, 0.6473]], "relaxed_in": "r²SCAN+U (U = 2.5 eV on Fe)", "before_relaxation": {"source": "a calculated one from the Materials Project", "space_group": "Pnma", "cell": {"a": 8.418, "b": 6.276, "c": 11.104}, "sites": [["Cs", "4c", 0.0145, 0.25, 0.1943], ["Cs", "4c", 0.3343, 0.25, 0.909], ["Fe", "4c", 0.2633, 0.25, 0.5811], ["O", "4c", 0.2029, 0.25, 0.4397], ["O", "4c", 0.458, 0.25, 0.5884], ["O", "8d", 0.1927, 0.0355, 0.6478]]}}, "notes_on_the_results": {"notes": ["Another state ties with parallel spins, which are shown by convention.", "The lowest orders that were compared lie within 1 meV per magnetic atom of each other, so in this method the crystal would order only below about 10 K, if at all, unless other pairs of spins couple more strongly.", "Another structure of this formula, one from our own calculations in space group P2_1/m, lies 30 meV per atom above the crystal.", "The relaxed crystal is itself among the listed phases, one from the Materials Project, and the Materials Project or the COD lists a sample in its space group.", "The magnetic order is undecided, since the lowest states are too close to rank with confidence.", "The gap depends on the order: in r²SCAN+U and on the same k-points, another state, with opposed spins and no net moment, has a gap that is 0.14 eV wider.", "Occupations of the d shells' natural orbitals, out of 1 for each spin, with U = 2.5 eV on Fe: Fe, majority 0.99 × 2, 0.60 × 3 and minority 0.49 × 3, 0.40, 0.39.", "The electrons with a U may settle in several states, and this is the lowest that a search found in this cell.", "The band gap is indirect, from a point near k = (0, 0.2, 0) to the zone-boundary point k = (0, 0.5, 0.5). Both edges of the gap belong to the majority spin. The least direct gap within one spin lies at a point near k = (0, 0.08, 0). Here k is in the reciprocal axes of the conventional cell."]}, "run_times": {"relaxation_and_ground_state": ["The learned potential PET-OMat, first guess at the structure, which DFT may not use (28 atoms): 12 s on 4 vCPUs (AMD EPYC).", "r²SCAN+U single point, 9 runs (28 atoms, spin-polarised): from 22 s (12 k-points, light settings) to 49 s (18 k-points) on 4 vCPUs (AMD EPYC), summing to 5.7 min.", "r²SCAN+U single point, 19 runs (spin-polarised): from 12 s (28 atoms, 16 k-points, light settings) to 90 s (56 atoms, 48 k-points) on 16 vCPUs, summing to 10 min.", "r²SCAN+U search for the lowest filling of the orbitals, 3 runs (28 atoms, spin-polarised, light settings): from 33 s (8 k-points) to 3.8 min (4 k-points) on 4 vCPUs (AMD EPYC), summing to 7.2 min.", "r²SCAN+U relaxation (28 atoms, 18 k-points, spin-polarised, 5 steps): 23 s on 16 vCPUs (AMD EPYC).", "r²SCAN+U single point (28 atoms, 16 k-points, light settings): 22 s on 4 vCPUs (AMD EPYC).", "r²SCAN+U single point with band energies, 3 runs (28 atoms, 96 k-points, spin-polarised): from 42 s (bands at 14 k-points) to 59 s (bands at 41 k-points) on 16 vCPUs (AMD EPYC), summing to 2.5 min.", "Together these used 4.4 vCPU-hours."]}}